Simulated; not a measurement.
{"formula": "LaFe6Ga6", "space_group": "Immm", "property": "relaxed structure and formation energy", "method": {"name": "r²SCAN", "program": "dft", "known_error": "On magnetic metals in our tests, it missed measured formation enthalpies by 0.08 eV per atom and volumes by 2% on average. Its competing phases and elements may have used any of our builds. Put on one zero, their energies agreed within 0.13 meV per atom in nine of ten, but about one magnetic run in fifty ended in another state."}, "notes": ["A learned potential took the relaxation's first steps, and DFT finished it. No distortion of lower symmetry was looked for, except any that an order of spins or orbitals brings, so the crystal may be unstable against one.", "The hull is built from a list of measured and predicted phases of these elements, in the same method. Most of those were relaxed by a learned potential and then loosely by DFT, which in a few left the potential's cell as it was.", "In our tests the cohesive energies of 22 transition metals missed by 0.4 eV per atom on average, and a compound carries its elements' errors in proportion.", "The states at the Fermi level are averaged over about 0.1 eV.", "A label such as Fe1 counts that element's sites, in the structure's order.", "The formation energy is relative to double hcp La, ferromagnetic bcc Fe and α-Ga.", "Our list of phases has no other structure of this formula, so none was compared.", "r²SCAN puts the magnetic metals Cr, Fe and Co too low in energy beside many of their compounds, so one that has been made can seem unstable, most of all where that element is among its competing phases. In our tests, the formation energies of CoSb, Co₂P, Zr₂Co, HfCo₂, FeGe, FeSi and Cr₃Si lay about 0.1 to 0.2 eV per atom above measured ones, but those of Pt's alloys with Cr or Fe (CrPt₃, FePt, FePt₃ and Fe₃Pt) lay about as far below.", "r²SCAN can give a metal moments that are too large, or that the real one lacks, and can choose the wrong order."], "structure": {"cell": {"a": 5.032, "b": 8.749, "c": 8.765}, "sites": [["La", "2a", 0, 0, 0], ["Fe", "4h", 0, 0.2582, 0.5], ["Fe", "8k", 0.25, 0.25, 0.25], ["Ga", "4g", 0, 0.338, 0], ["Ga", "4i", 0, 0, 0.3503], ["Ga", "4j", 0.5, 0, 0.2024]], "relaxed_in": "r²SCAN", "before_relaxation": {"source": "a calculated one from the Alexandria database", "space_group": "Immm", "cell": {"a": 5.052, "b": 8.627, "c": 8.752}, "sites": [["La", "2a", 0, 0, 0], ["Fe", "4h", 0, 0.256, 0.5], ["Fe", "8k", 0.25, 0.25, 0.25], ["Ga", "4g", 0, 0.3381, 0], ["Ga", "4i", 0, 0, 0.348], ["Ga", "4j", 0.5, 0, 0.194]]}}, "values": {"formation_energy_eV_per_atom": -0.218, "energy_above_hull_meV_per_atom": 77, "cohesive_energy_eV_per_atom": 3.98, "band_gap_eV": 0.0, "states_at_fermi_level_per_eV_per_atom": 0.61, "unenhanced_sommerfeld_coefficient_mJ_per_K2_per_mol_of_atoms": 1.44, "density_g_per_cm3": 7.68, "volume_Å3_per_atom": 14.84, "magnetic_order": "ferromagnetic", "kind_of_order_is_decided_in_this_method": true, "net_moment_μB_per_formula_unit": 13.98, "dimensions_of_bonding": 3, "is_polar": false, "nearest_neighbours_Å": {"Fe–Fe": 2.52, "Fe–Ga": 2.56, "La–Ga": 2.96}, "neighbours": {"La": "8 Ga (2 at 2.96, 2 at 3.07 and 4 at 3.08 Å) and 12 Fe (4 at 3.29 and 8 at 3.34 Å)", "Fe1": "4 Fe at 2.53 Å, 6 Ga (2 at 2.61, 2 at 2.65 and 2 at 2.76 Å) and 2 La at 3.29 Å [distorted icosahedron]", "Fe2": "4 Fe (2 at 2.52 and 2 at 2.53 Å), 6 Ga (2 at 2.56, 2 at 2.64 and 2 at 2.67 Å) and 2 La at 3.34 Å [icosahedron]", "Ga1": "6 Fe (4 at 2.64 and 2 at 2.65 Å), 7 Ga (1 at 2.83, 2 at 2.97 and 4 at 3.17 Å) and 1 La at 2.96 Å", "Ga2": "6 Fe (2 at 2.61 and 4 at 2.67 Å), 7 Ga (1 at 2.62, 2 at 2.83 and 4 at 3.17 Å) and 1 La at 3.07 Å", "Ga3": "6 Fe (4 at 2.56 and 2 at 2.76 Å), 4 Ga (2 at 2.83 and 2 at 2.97 Å) and 2 La at 3.08 Å [distorted icosahedron]"}, "lowest_mixture_of_other_formulas": [{"formula": "Fe3Ga", "space_group": "Pm-3m", "share_of_atoms": 0.587, "formation_energy_eV_per_atom": -0.126, "structure_is_from": "the Materials Project"}, {"formula": "La2FeGa10", "space_group": "I4/mmm", "share_of_atoms": 0.273, "formation_energy_eV_per_atom": -0.459, "structure_is_by_analogy": true}, {"formula": "LaGa3", "space_group": "C2/m", "share_of_atoms": 0.14, "formation_energy_eV_per_atom": -0.682, "structure_is_by_analogy": true}], "energy_above_that_mixture_meV_per_atom": 77}, "notes_on_the_results": {"notes": ["The relaxed crystal is itself among the listed phases, one built by analogy with a form of NdFe₆Ga₆."]}, "run_times": {"relaxation_and_ground_state": ["The learned potential PET-OMat, first guess at the structure, which DFT may not use (13 atoms): 9 s on 4 vCPUs (Intel Xeon).", "r²SCAN single point, 2 runs (13 atoms): 12 s (256 k-points, light settings) and 14 s (45 k-points, spin-polarised) on 4 vCPUs (AMD EPYC).", "r²SCAN single point, 17 runs (spin-polarised): from 11 s (13 atoms, 256 k-points, light settings) to 80 s (52 atoms, 144 k-points) on 16 vCPUs, summing to 7.9 min.", "r²SCAN relaxation, 7 runs (spin-polarised): from 21 s (26 atoms, 90 k-points, 5 steps) to 81 s (52 atoms, 60 k-points, 5 steps) on 16 vCPUs (AMD EPYC), summing to 4.3 min.", "r²SCAN single point with band energies (13 atoms, 576 k-points, bands at 228 k-points, spin-polarised): 39 s on 16 vCPUs (AMD EPYC).", "Together these used 3.5 vCPU-hours."]}}